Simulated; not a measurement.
{"formula": "Fe2Ir4GaAl", "space_group": "P4/mmm", "property": "magnetic moments under pressure", "method": {"name": "r²SCAN, from cells of slightly less and more volume with the shape and atoms relaxed, at 0 K", "program": "dft", "known_error": "In our tests of r²SCAN on three strongly magnetic metals, the net moment's fall with pressure was within 12% of the measured one in two of them, but three times too small in YFe₂, and in 29 crystals whose d ln m/d ln V was 1 or more, another meta-GGA found no magnetic order in half, and typically differed by a factor of two in the rest."}, "notes": ["The values leave out spin–orbit coupling.", "The remaining notes are on the crystal's structure and ground state.", "r²SCAN puts the magnetic metals Cr, Fe and Co too low in energy beside many of their compounds, so one that has been made can seem unstable, most of all where that element is among its competing phases.", "r²SCAN can give a metal moments that are too large, or that the real one lacks, and can choose the wrong order."], "caution": "Some of these results are doubtful; see the notes after them.", "values": {"log_moment_slope_with_log_volume": null, "hydrostatic_bulk_modulus_GPa": null}, "structure": {"cell": {"a": 4.252, "c": 6.02}, "sites": [["Fe", "1a", 0, 0, 0], ["Fe", "1d", 0.5, 0.5, 0.5], ["Ir", "4i", 0, 0.5, 0.2484], ["Ga", "1b", 0, 0, 0.5], ["Al", "1c", 0.5, 0.5, 0]], "relaxed_in": "r²SCAN", "starting_structure": "a calculated one from the Open Quantum Materials Database"}, "ground_state": {"method": "r²SCAN", "program": "dft", "energy_above_hull_meV_per_atom": 10, "magnetic_order": "ferromagnetic"}, "notes_on_the_results": {"notes": ["Under pressure the cell's shape doesn't follow smoothly, so the numbers that follow may be far off, and don't count as results. With 2% less and more volume (steps of 0.02 in ln V), and the shape and atoms relaxed, in the same magnetic order, the pressure changes by +5.25 and −4.79 GPa, which is a bulk modulus of 251 GPa. Each 1% of volume changes a by 0.35% and c by 0.31%. The integral of the spin density's size, which is 1.20 μB per atom, changes by −0.50% when squeezed and by +0.50% when stretched, so d ln m/d ln V is 0.25. The net moment changes by −0.029 and +0.027 μB per formula unit.", "Its elastic constants didn't settle whether the structure is mechanically stable, and these results are for it with its symmetry kept."]}, "run_times": {"this_property": ["r²SCAN relaxation in a fixed cell, 7 runs (8 atoms, 768 k-points, spin-polarised): from 12 s (2 steps) to 17 s (1 step) on 16 vCPUs (AMD EPYC), summing to 98 s."]}}